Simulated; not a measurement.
{"formula": "Tm6ReO12", "space_group": "R-3", "property": "electric field gradients and quadrupole couplings", "method": {"name": "r²SCAN", "program": "our DFT code", "known_error": "In our tests on 74 crystals, none a known magnet or with a U, 83 quadrupole couplings lay typically 10% from the measured ones, but small ones can be far off, and in four salts with nearly degenerate d orbitals Fe's Mössbauer splittings were mostly 1.6 to 3 times too large."}, "notes": ["The gradients are for atoms at rest. Vzz is the tensor's principal value of largest size. A coupling is the size of eQVzz/h, for the isotope's tabulated quadrupole moment Q (Stone, IAEA, INDC(NDS)-0833, 2021). A site's number counts its element's sites in the structure's order. The gradients are calculated with harder PAW data than usual, which can change the gradients at elements other than Re by about a tenth.", "Spin–orbit coupling is left out, which can move the gradients at and beside Re. In our tests it moved some heavy elements' by next to nothing, and Bi's in Bi₂Se₃ by over half.", "The gradients are those of the magnetic state, whose order, uneven filling of the orbitals or slight distortion can give a site a gradient or an asymmetry that the structure's symmetry forbids. Where it makes a site's atoms differ, the largest is given. An NQR line leaves out the hyperfine field of that order, which would split it.", "Any hyperfine field from the 4f moments of Tm is left out.", "The remaining notes are on the crystal's structure and ground state.", "Tm is calculated as trivalent, with its 4f electrons held in the core, so their moment and levels are left out. Its PAW file is pslibrary's, regenerated with an added f projector that was set by agreement with VASP.", "Tm's empty 4f level may really lie below the conduction band, and narrow the gap.", "The ground state's values with spin–orbit coupling are our DFT code's without it, plus the changes that VASP finds in r²SCAN, since our DFT code can't add it with our PAW files that hold 4f electrons in the core.", "The magnetic orders were compared without spin–orbit coupling, which is strong on Re, and can change which is lowest.", "r²SCAN can choose the wrong magnetic order, or give one to a crystal that really has none."], "caution": "Some of these results are doubtful; see the notes after them.", "structure": {"cell": {"a": 9.605, "c": 9.116}, "sites": [["Tm", "18f", 0.0405, 0.2536, 0.6433], ["Re", "3a", 0, 0, 0], ["O", "18f", 0.0315, 0.2221, 0.3992], ["O", "18f", 0.0368, 0.1863, 0.8882]], "relaxed_in": "r²SCAN", "starting_structure": "a measured one from the Crystallography Open Database"}, "values": {"sites": {"Tm": {"Vzz_1e21_V_per_m2": null}, "Re": {"Vzz_1e21_V_per_m2": -19.8, "asymmetry": 0.0, "Vzz_axis": "along c", "isotope": "187Re", "quadrupole_coupling_size_MHz": 929, "highest_NQR_line_MHz": 279}, "O1": {"Vzz_1e21_V_per_m2": 2.54, "asymmetry": 0.86, "isotope": "17O", "quadrupole_coupling_size_MHz": 1.57, "highest_NQR_line_MHz": 0.426}, "O2": {"Vzz_1e21_V_per_m2": 2.61, "asymmetry": 0.96, "isotope": "17O", "quadrupole_coupling_size_MHz": 1.61, "highest_NQR_line_MHz": 0.429}}}, "ground_state": {"method": "r²SCAN", "program": "our DFT code", "energy_above_hull_meV_per_atom": 0, "magnetic_order_without_4f_moments": "ferromagnetic", "kind_of_order_is_decided_in_this_method": false}, "notes_on_the_results": {"notes": ["In 10²¹ V/m², Vzz comes out as −29.3 (asymmetry 0.36) at Tm. That isn't given as a value, since the 4f electrons are frozen as a round shell, which leaves out their own gradient.", "By Löwdin's projections, Re's d orbitals hold 4.57 electrons, and dxy + dx²−y² − (dxz + dyz)/2 − dz² is −0.46, with z along the axis of Vzz. These counts move charge from anions to cations, so they compare only between sites with like neighbours, and to about 0.03 electron. A positive imbalance makes Vzz more positive, but uneven p orbitals, which aren't counted, often outweigh it.", "Where the asymmetry is near 1, Vzz's sign and axis say little.", "The remaining notes are on the crystal's structure and ground state.", "The magnetic order is undecided, since the lowest states are too close to rank with confidence.", "Without a U, the gap in r²SCAN of a compound with moments on an open d shell can be several times too narrow."]}, "run_times": {"this_property": ["Our DFT code, r²SCAN single point with electric field gradients (19 atoms, 160 k-points, spin-polarised, 800 eV cutoff): 33 s on 16 vCPUs (AMD EPYC).", "Our DFT code, r²SCAN single point (19 atoms, 160 k-points, spin-polarised): 17 s on 16 vCPUs (AMD EPYC).", "Together these used 13 vCPU-minutes."]}}